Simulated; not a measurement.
{"formula": "Cd2Br3F", "space_group": "C2/m", "property": "effective masses", "method": {"name": "r²SCAN+rVV10 without spin–orbit coupling or phonons, as the bare bands' conductivity masses, averaged over each edge's carriers at 300 K", "program": "The DFT code and BoltzTraP2 26.3.1", "known_error": "In our tests against HSE06 with spin–orbit coupling, r²SCAN's mean masses were 8% off for the electrons of 12 semiconductors and 13% off for the holes of nine, which were mostly too light."}, "notes": ["The layers lie in the bc plane.", "A carrier's mass is the harmonic mean over directions.", "The distance to the next band is the least at one k-point, among the states within 0.1 eV of the edge.", "Coordinates of k are in the reciprocal axes of the conventional cell.", "The remaining notes are on the crystal's structure and ground state.", "The gap of a halide in r²SCAN+rVV10 is typically 25 to 35% too narrow, by our tests."], "structure": {"cell": {"a": 17.014, "b": 3.879, "c": 12.653, "beta": 126.3}, "sites": [["Cd", "4i", 0.2174, 0, 0.0981], ["Cd", "4i", 0.2752, 0, 0.6484], ["Br", "4i", 0.0993, 0, 0.1776], ["Br", "4i", 0.3582, 0, 0.5138], ["Br", "4i", 0.3769, 0, 0.0997], ["F", "4i", 0.2272, 0, 0.7792]], "relaxed_in": "r²SCAN+rVV10", "starting_structure": "a calculated one from the Alexandria database"}, "values": {"electron_mass_mₑ": 0.36, "electron_masses_by_direction_mₑ": {"at 10° from the normal to the ab plane": 0.38, "across that direction": 0.36}, "electron_mass_within_layers_mₑ": 0.36, "electron_density_of_states_mass_mₑ": 0.36, "effective_density_of_conduction_states_at_300_K_per_cm3": 5.3e+18, "conduction_bottom_at": "Γ", "distance_to_the_next_conduction_band_eV": 1.08, "hole_mass_mₑ": 1.3, "hole_masses_by_direction_mₑ": {"along b": 0.47, "normal to the bc plane": 9.2, "along c": 37}, "hole_mass_within_layers_mₑ": 0.92, "hole_density_of_states_mass_mₑ": 3.7, "effective_density_of_valence_states_at_300_K_per_cm3": 1.8e+20, "valence_top_at": "zone-boundary point k = (0, 0, 0.5)", "distance_to_the_next_valence_band_eV": 0.0}, "ground_state": {"method": "r²SCAN+rVV10", "program": "dft", "energy_above_hull_meV_per_atom": 49, "magnetic_order": "none"}, "run_times": {"this_property": ["r²SCAN+rVV10 single point with band energies, 5 runs (12 atoms, 36 k-points): from 8 s (bands at 60 k-points) to 13 s (bands at 252 k-points) on 16 vCPUs (AMD EPYC), summing to 57 s.", "BoltzTraP2, band interpolation and Boltzmann transport (12 atoms, 7 bands, 565 irreducible k-points): 6 s on 4 vCPUs (AMD EPYC).", "Together these used 16 vCPU-minutes."]}}